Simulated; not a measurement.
{"formula": "Rb2SiTe3", "space_group": "C2/m", "property": "band gap", "method": {"name": "HSE06, without phonons or spin–orbit coupling, but for the values that name the coupling", "program": "dft", "known_error": "In our tests on 150 semiconductors to which it gave 1 to 4 eV, HSE06 missed the measured gap by 0.3 eV on average, and was up to about 1 eV too narrow in ionic ones."}, "notes": ["The change that spin–orbit coupling makes to the gap is from HSE06 made self-consistent with it.", "Coordinates of k are in the reciprocal axes of the conventional cell."], "structure": {"cell": {"a": 14.522, "b": 7.557, "c": 10.514, "beta": 123.28}, "sites": [["Rb", "4i", 0.0907, 0, 0.3724], ["Rb", "4i", 0.3074, 0, 0.1767], ["Si", "4i", 0.3812, 0, 0.8141], ["Te", "4g", 0, 0.2498, 0], ["Te", "4i", 0.1972, 0, 0.7729], ["Te", "4i", 0.3917, 0, 0.5883]], "relaxed_in": "r²SCAN+rVV10", "starting_structure": "a calculated one from the Open Quantum Materials Database"}, "values": {"band_gap_eV": 1.55, "gap_type": "indirect", "valence_top_at": "Γ", "conduction_bottom_at": "zone-boundary point k = (1, 0, −0.5)", "least_direct_gap_eV": 1.7, "least_direct_gap_at": "zone-boundary point k = (1, 0, −0.5)", "band_gap_with_spin_orbit_eV": 1.54, "least_direct_gap_with_spin_orbit_eV": 1.64}, "ground_state": {"method": "r²SCAN+rVV10", "program": "dft", "energy_above_hull_meV_per_atom": 10, "band_gap_eV": 1.06, "band_gap_with_spin_orbit_eV": 1.06, "magnetic_order": "none"}, "run_times": {"this_property": ["HSE06 single point with band energies (12 atoms, 36 k-points, bands at 3 k-points): 31 s on 32 vCPUs (Intel Xeon).", "HSE06 single point (12 atoms, 12 k-points): 13 s on 16 vCPUs (Intel Xeon).", "HSE06+SOC single point (12 atoms, 12 k-points): 67 s on 16 vCPUs (Intel Xeon).", "Together these used 38 vCPU-minutes."]}}